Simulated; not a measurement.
{"formula": "AcPuZrO6", "space_group": "P-31c", "property": "relaxed structure and formation energy", "method": {"name": "r²SCAN", "program": "dft", "known_error": "On compounds of Pa to Cm in our tests, with or without rVV10, it missed over 50 measured formation enthalpies by 0.07 to 0.08 eV per atom and 147 volumes by 2.2% on average."}, "notes": ["A learned potential took the relaxation's first steps, and DFT finished it. No distortion of lower symmetry was looked for, except any that an order of spins or orbitals brings, so the crystal may be unstable against one.", "The values with spin–orbit coupling rest on a further run, with no atom moved and the spins started along c. All the others leave it out. With Pa to Cm we haven't tested the coupling's effect on the formation energy against measurement, and it can differ much between functionals and between programs.", "The hull is built from a list of measured and predicted phases of these elements, in the same method. Most of those were relaxed by a learned potential and then loosely by DFT, which in a few left the potential's cell as it was.", "In our tests the cohesive energies of 22 transition metals missed by 0.4 eV per atom on average, and a compound carries its elements' errors in proportion.", "In our tests the cohesive energies of Th to Cm missed by up to 1 eV per atom.", "The density takes Pu's mass number as 244.", "Our list of phases has no other structure of this formula, so none was compared.", "A partly filled 5f shell has several states in r²SCAN, and a calculation can end in one that is up to 0.1 eV per atom above the lowest, with another gap and another ranking of the magnetic orders.", "The moments on plutonium are the spins alone, without the orbital moment, which opposes the spin and is usually as large or larger. The real moments on plutonium, and their order, may be quite different, or they may vanish.", "Actinium and plutonium have no stable isotopes, so this crystal is radioactive.", "Its gap is called direct or indirect in the zone of the magnetic cell, which is twice as large as the crystal's primitive cell and folds its bands. r²SCAN puts the filled 5f levels of plutonium too high and the empty ones too low, so the real gap may be much wider than r²SCAN's, as it was by 1.5 to 2 eV in our tests of three dioxides.", "r²SCAN can choose the wrong magnetic order, or give one to a crystal that really has none."], "structure": {"cell": {"a": 5.683, "c": 10.386}, "sites": [["Ac", "2b", 0, 0, 0], ["Pu", "2c", "1/3", "2/3", 0.25], ["Zr", "2d", "2/3", "1/3", 0.25], ["O", "12i", 0.004, 0.3698, 0.6426]], "relaxed_in": "r²SCAN", "before_relaxation": {"source": "a calculated one from the Alexandria database", "space_group": "P-31c", "cell": {"a": 5.705, "c": 10.474}, "sites": [["Ac", "2b", 0, 0, 0], ["Pu", "2c", "1/3", "2/3", 0.25], ["Zr", "2d", "2/3", "1/3", 0.25], ["O", "12i", 0.0015, 0.366, 0.6425]]}}, "values": {"formation_energy_eV_per_atom": -3.455, "energy_above_hull_meV_per_atom": 74, "cohesive_energy_eV_per_atom": 6.73, "band_gap_eV": 1.41, "gap_is_direct": true, "least_direct_gap_eV": 1.41, "density_g_per_cm3": 7.53, "volume_Å3_per_atom": 16.14, "magnetic_order": "antiferromagnetic", "kind_of_order_is_decided_in_this_method": true, "net_moment_μB_per_formula_unit": 0.0, "formation_energy_with_spin_orbit_eV_per_atom": -3.492, "band_gap_with_spin_orbit_eV": 1.35, "dimensions_of_bonding": 3, "is_polar": false, "nearest_neighbours_Å": {"Zr–O": 2.11, "Pu–O": 2.14, "Ac–O": 2.56}, "neighbours": {"Ac": "6 O at 2.56 Å [AcO₆ octahedron]", "Pu": "6 O at 2.14 Å [PuO₆ octahedron, angles 78 to 95°]", "Zr": "6 O at 2.11 Å [ZrO₆ octahedron, angles 79 to 95°]", "O": "1 Zr at 2.11 Å, 1 Pu at 2.14 Å and 1 Ac at 2.56 Å"}, "shortest_distances_of_other_pairs_Å": {"Pu–Zr": 3.28}, "lowest_mixture_of_other_formulas": [{"formula": "AcPuO4", "space_group": "C2/c", "share_of_atoms": 0.667, "formation_energy_eV_per_atom": -3.421, "structure_is_from": "our own calculations"}, {"formula": "ZrO2", "space_group": "P2_1/c", "share_of_atoms": 0.333, "formation_energy_eV_per_atom": -3.742, "structure_is_from": "the Materials Project"}], "energy_above_that_mixture_meV_per_atom": 74}, "notes_on_the_results": {"notes": ["Through its 6 O, Ac shares corners with 6 Pu and 6 Zr. Through its 6 O, Pu shares edges with 3 Zr, and corners with 6 Ac. Through its 6 O, Zr shares edges with 3 Pu, and corners with 6 Ac.", "The formation energy is relative to fcc Ac, distorted δ-Pu (not its usual form, antiferromagnetic in r²SCAN, unlike the real metal), ω-Zr (lower in r²SCAN than its usual form) and O₂ molecules."]}, "run_times": {"relaxation_and_ground_state": ["The learned potential PET-OMat, first guess at the structure, which DFT may not use (18 atoms): 12 s on 4 vCPUs (Intel Xeon).", "r²SCAN single point, 3 runs (18 atoms): from 32 s (144 k-points, light settings) to 91 s (48 k-points, spin-polarised) on 4 vCPUs (Intel Xeon), summing to 2.8 min.", "r²SCAN single point, 16 runs (spin-polarised): from 19 s (36 atoms, 72 k-points, light settings) to 13 min (36 atoms, 64 k-points) on 16 vCPUs, summing to 47 min.", "r²SCAN single point, 2 runs (36 atoms, 72 k-points, spin-polarised, light settings): 9.1 to 12 min each on 32 vCPUs (Intel Xeon).", "r²SCAN relaxation, 3 runs (spin-polarised): from 2.2 min (18 atoms, 196 k-points, 5 steps) to 4.3 min (36 atoms, 16 k-points, 4 steps) on 16 vCPUs, summing to 9.3 min.", "r²SCAN single point with band energies, 3 runs (36 atoms, spin-polarised): from 2.5 min (12 k-points, bands at 12 k-points) to 23 min (64 k-points, bands at 99 k-points) on 16 vCPUs (Intel Xeon), summing to 37 min.", "r²SCAN+SOC single point with band energies (36 atoms, 12 k-points, bands at 12 k-points): 7.7 min on 16 vCPUs (Intel Xeon).", "Together these used 38 vCPU-hours."]}}